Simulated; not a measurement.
{"formula": "Zr4FeRu3", "space_group": "P4/mmm", "property": "orbital make-up of the electronic states", "method": {"name": "r²SCAN, with Löwdin's projections of the states", "program": "our DFT code", "known_error": "In our tests on 61 crystals, our DFT code and VASP agreed within 0.05 eV on a centre and 1 point on a share nine times in ten, but another choice of orbitals often changes a share by 10 to 60% of itself, and typically moves a centre by 0.1 eV, or by 0.3 for an early metal's d and 0.7 for a metal's p."}, "notes": ["Our DFT code projects the states on free atoms' orbitals, made orthogonal by Löwdin's method, and our own script averages over energy, so counts and shares are approximate.", "A shell's centre is the mean energy of the middle 80% of its filled states, over all its element's atoms, and its marks are the means around their 10% and 90% points. Its count includes its share of the bonds, so a formally empty shell has one too.", "Energies are from the Fermi level, and states are counted down to −12 eV, or −17 for Zr 4d. A shell may have gaps between its marks, so its centre is a mean and needn't be a level. Weight in a distant band can pull a mark far out, and the centre too.", "Densities of states are of both spins, and are converged to about 5%, except beside narrow peaks and in dips. Those at the Fermi level are averaged over about 0.1 eV, so beside a steep edge they take in its tail.", "The rest of the states lies in shells that aren't named, such as most elements' outer s, or in no orbital, as between the atoms. Most metals' empty p shells aren't projected on, so their neighbours' counts and shares take in part of that weight.", "The remaining notes are on the crystal's structure and ground state.", "r²SCAN puts the magnetic metals Cr, Fe and Co too low in energy beside many of their compounds, so one that has been made can seem unstable, most of all where that element is among its competing phases.", "r²SCAN can give a metal moments that are too large, or that the real one lacks, and can choose the wrong order."], "caution": "The crystal's structure or ground state is in some doubt; see the notes after the results.", "structure": {"cell": {"a": 3.245, "c": 12.959}, "sites": [["Zr", "2g", 0, 0, 0.1205], ["Zr", "2g", 0, 0, 0.3733], ["Fe", "1c", 0.5, 0.5, 0], ["Ru", "1d", 0.5, 0.5, 0.5], ["Ru", "2h", 0.5, 0.5, 0.2488]], "relaxed_in": "r²SCAN", "starting_structure": "a calculated one from the Alexandria database"}, "values": {"filled_shells": {"Zr 4d": {"electrons_per_atom": 2.9, "centre_eV": -2.69, "lower_mark_eV": -4.3, "upper_mark_eV": -0.9}, "Fe 3d": {"electrons_per_atom": 6.9, "centre_eV": -1.66, "lower_mark_eV": -3.0, "upper_mark_eV": -0.6}, "Ru 4d": {"electrons_per_atom": 7.4, "centre_eV": -2.71, "lower_mark_eV": -4.1, "upper_mark_eV": -1.4}}, "states_at_the_fermi_level_per_eV_per_atom": 0.33, "mean_states_per_eV_per_atom_in_ranges_from_the_fermi_level": {"−1.5 to 0 eV": 0.77, "−0.3 to 0 eV": 0.3, "0 to 0.3 eV": 0.37, "0 to 1.5 eV": 0.83}, "shares_at_the_fermi_level_percent": {"Zr 4d": 43, "Ru 4d": 24, "Fe 3d": 13, "the rest": 19}, "states_at_the_fermi_level_per_eV_per_atom_of_its_element": {"Zr 4d": 0.29, "Fe 3d": 0.35, "Ru 4d": 0.22}}, "ground_state": {"method": "r²SCAN", "program": "our DFT code", "energy_above_hull_meV_per_atom": 28, "magnetic_order": "antiferromagnetic", "kind_of_order_is_decided_in_this_method": false}, "notes_on_the_results": {"notes": ["Within 1.5 eV of the Fermi level the density of states, per eV and atom and averaged over about 0.1 eV, is highest (1.45) at −1.40 eV. Within 1.5 eV of the Fermi level it is lowest (0.29) at −0.15 eV.", "The remaining notes are on the crystal's structure and ground state.", "The magnetic order is undecided, since the lowest states are too close to rank with confidence."]}, "run_times": {"this_property": ["Our DFT code, r²SCAN single point with density of states (16 atoms, 363 k-points, 1,200-point k-mesh for the density of states, spin-polarised): 1.9 min on 16 vCPUs (Intel Xeon)."]}}